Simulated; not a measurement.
{"formula": "TaMnPt2", "space_group": "Pmmm", "property": "altermagnetism and spin splitting", "method": {"name": "r²SCAN", "program": "dft", "known_error": "Its classing of a given order agreed with a second analysis for all 137 antiferromagnets in our tests, so it is as sure as the calculated order and structure."}, "notes": ["The values leave out spin–orbit coupling.", "The remaining notes are on the crystal's structure and ground state.", "r²SCAN can give a metal moments that are too large, or that the real one lacks, and can choose the wrong order."], "caution": "The crystal's structure or ground state is in some doubt; see the notes after the results.", "structure": {"cell": {"a": 2.813, "b": 3.914, "c": 5.605}, "sites": [["Ta", "1a", 0, 0, 0], ["Mn", "1c", 0, 0, 0.5], ["Pt", "2t", 0.5, 0.5, 0.2523]], "relaxed_in": "r²SCAN", "starting_structure": "a calculated one from the Alexandria database"}, "values": {"is_altermagnet": false, "largest_spin_moment_within_a_sphere_μB": 3.85}, "ground_state": {"method": "r²SCAN", "program": "dft", "energy_above_hull_meV_per_atom": 56, "magnetic_order": "antiferromagnetic"}, "notes_on_the_results": {"notes": ["In the calculated order, spins are opposed in all of the Mn–Mn pairs at 2.81 Å and in all at 3.91 Å. The real crystal's pattern can be another.", "It isn't an altermagnet, since a translation takes one spin's atoms to the other's, which makes the two spins' bands the same at every k-point. None of the orders that were searched is one.", "The remaining notes are on the crystal's structure and ground state.", "Another structure of this formula, one from Alexandria in space group I4/mmm, lies 19 meV per atom below the crystal."]}}